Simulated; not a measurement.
{"formula": "Ba8RhIr2", "space_group": "C2/m", "property": "relaxed structure and formation energy", "method": {"name": "r²SCAN+rVV10", "program": "our DFT code", "known_error": "On layered crystals in our tests, it missed measured formation enthalpies by 0.08 eV per atom and volumes by 1.9% on average. Its competing phases and elements may have used any of our builds. Put on one zero, their energies agreed within 0.13 meV per atom in nine of ten, but about one magnetic run in fifty ended in another state."}, "notes": ["The values with spin–orbit coupling rest on a further run, with no atom moved and the spins started along c. All the others leave it out. In our tests on six compounds, our DFT code and VASP differed by 0.01 eV per atom on average in the coupling's effect on the formation energy.", "The hull is built from a list of measured and predicted phases of these elements, in the same method. Most of those were relaxed by a learned potential and then loosely by DFT, which in a few left the potential's cell as it was.", "In our tests the cohesive energies of 22 transition metals missed by 0.4 eV per atom on average, and a compound carries its elements' errors in proportion.", "The states at the Fermi level are averaged over about 0.1 eV.", "A label such as Ba1 counts that element's sites, in the structure's order.", "The formation energy is relative to bcc Ba, fcc Rh and fcc Ir.", "Our list of phases has no other structure of this formula, so none was compared."], "caution": "Some of these results are doubtful; see the notes after them.", "values": {"formation_energy_eV_per_atom": -0.135, "energy_above_hull_meV_per_atom": 71, "cohesive_energy_eV_per_atom": 3.66, "band_gap_eV": 0.0, "states_at_fermi_level_per_eV_per_atom": 0.68, "unenhanced_sommerfeld_coefficient_mJ_per_K2_per_mol_of_atoms": 1.61, "density_g_per_cm3": 5.3, "volume_Å3_per_atom": 45.19, "magnetic_order": "ferromagnetic", "kind_of_order_is_decided_in_this_method": false, "net_moment_μB_per_formula_unit": 0.71, "formation_energy_with_spin_orbit_eV_per_atom": -0.11, "band_gap_with_spin_orbit_eV": 0.0, "states_at_fermi_level_with_spin_orbit_per_eV_per_atom": 0.67, "dimensions_of_bonding": 2, "is_polar": false, "nearest_neighbours_Å": {"Ba–Ir": 2.76, "Ba–Rh": 2.91}, "neighbours": {"Ba1": "1 Rh at 2.91 Å and 1 Ir at 3.15 Å (Rh–Ba–Ir 81°)", "Ba2": "1 Ir at 2.76 Å", "Ba3": "2 Ir at 3.07 and 3.10 Å and 1 Rh at 3.16 Å", "Rh": "6 Ba (2 at 2.91 and 4 at 3.16 Å) [octahedron, angles 84 to 96°]", "Ir": "6 Ba at 2.76 to 3.15 Å [octahedron, uneven bonds, angles 82 to 105°]"}, "shortest_distances_of_other_pairs_Å": {"Rh–Ir": 3.94}, "lowest_mixture_of_other_formulas": [{"formula": "Ba4Rh", "space_group": "P3_121", "share_of_atoms": 0.455, "formation_energy_eV_per_atom": -0.175, "structure_is_by_analogy": true}, {"formula": "Ba8Ir7", "space_group": "P-6m2", "share_of_atoms": 0.321, "formation_energy_eV_per_atom": -0.282, "structure_is_from": "our own calculations"}, {"formula": "Ba6Ir", "space_group": "Pnma", "share_of_atoms": 0.225, "formation_energy_eV_per_atom": -0.159, "structure_is_from": "Alexandria"}], "energy_above_that_mixture_meV_per_atom": 71}, "structure": {"cell": {"a": 14.428, "b": 9.089, "c": 7.594, "beta": 93.07}, "sites": [["Ba", "4i", 0.1353, 0, 0.2981], ["Ba", "4i", 0.3842, 0, 0.705], ["Ba", "8j", 0.1332, 0.2315, 0.8334], ["Rh", "2a", 0, 0, 0], ["Ir", "4i", 0.2727, 0, 0.9895]], "relaxed_in": "r²SCAN+rVV10", "before_relaxation": {"source": "a calculated one from the Alexandria database", "space_group": "C2/m", "cell": {"a": 14.739, "b": 9.213, "c": 7.751, "beta": 90.51}, "sites": [["Ba", "4i", 0.1285, 0, 0.3019], ["Ba", "4i", 0.3774, 0, 0.6925], ["Ba", "8j", 0.1333, 0.2382, 0.8389], ["Rh", "2a", 0, 0, 0], ["Ir", "4i", 0.2616, 0, 0.9904]]}}, "notes_on_the_results": {"notes": ["DFT reaches this structure both by itself and after a learned potential has taken the relaxation's first steps. No distortion of lower symmetry was looked for, except any that an order of spins or orbitals brings, so the crystal may be unstable against one.", "The strongest bonds, judged by their lengths, form layers, and the shortest contact between those is Ba–Ba at 4.58 Å.", "The magnetic order is undecided, since no order with opposed spins was tried. DFT often gives a metal weak moments that the real one lacks, so this one's may not be real.", "The Ba–Ba contact of 4.58 Å isn't counted as a bond, but is at most 5% longer than the bonds in Ba metal, so the crystal's bonding may well be three-dimensional after all."]}, "run_times": {"relaxation_and_ground_state": ["The learned potential PET-MAD, first guess at the structure, which DFT may not use (11 atoms): 17 s on 4 vCPUs (AMD EPYC).", "Our DFT code, r²SCAN+rVV10 single point, 2 runs (11 atoms, 24 k-points, spin-polarised): 50 to 57 s each on 4 vCPUs (AMD EPYC).", "Our DFT code, r²SCAN+rVV10 single point, 3 runs (11 atoms, 72 k-points, light settings): from 9 s to 18 s (spin-polarised) on 16 vCPUs (AMD EPYC), summing to 43 s.", "Our DFT code, r²SCAN+rVV10 relaxation, 5 runs (11 atoms): from 27 s (192 k-points, 5 steps) to 2.1 min (80 k-points, spin-polarised, 8 steps) on 16 vCPUs (AMD EPYC), summing to 6.2 min.", "Our DFT code, r²SCAN+rVV10 single point with band energies (11 atoms, 192 k-points, bands at 117 k-points, spin-polarised): 92 s on 16 vCPUs (AMD EPYC).", "Our DFT code, r²SCAN+rVV10 single point with density of states (11 atoms, 50 k-points, 400-point k-mesh for the density of states, spin-polarised): 38 s on 16 vCPUs (AMD EPYC).", "Our DFT code, r²SCAN+rVV10+SOC single point with density of states (11 atoms, 50 k-points, 400-point k-mesh for the density of states): 3.4 min on 16 vCPUs (AMD EPYC).", "Together these used 3.5 vCPU-hours."]}}